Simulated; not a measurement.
{"formula": "V3Ni", "space_group": "Pm-3n", "property": "dilute substitutional solute", "of": {"solute": "Mn"}, "method": {"name": "r²SCAN supercell, relaxed in a fixed cell and corrected for its strain", "program": "dft", "known_error": "In pure non-magnetic metals, plain r²SCAN missed 22 measured heats of solution by 0.13 eV on average and up to 0.5, 32 changes of volume by 0.6 Å³ and up to 3.8, with transition metals' the worst, and 18 bindings with a vacancy by 0.07 eV and up to 0.2, and all three heats at saturation were 0.3 to 0.7 eV too high; no compound was checked; no magnet was checked in this functional."}, "notes": ["One atom of Mn took the place of one of Ni or V in an antiferromagnetic supercell of 64 atoms that repeats every 9.3 Å, and the atoms were relaxed in the fixed cell. Each of three unlike sites was calculated."], "caution": "Some of these results are doubtful; see the notes after them.", "structure": {"cell": {"a": 4.641}, "sites": [["V", "6c", 0.25, 0, 0.5], ["Ni", "2a", 0, 0, 0]], "relaxed_in": "r²SCAN", "starting_structure": "a calculated one from the Materials Project"}, "values": {"heat_of_solution_from_its_element_eV": null, "heat_of_solution_at_saturation_eV": null, "change_of_volume_Å3_per_solute_atom": null}, "ground_state": {"method": "r²SCAN", "program": "dft", "energy_above_hull_meV_per_atom": 0, "magnetic_order": "antiferromagnetic"}, "notes_on_the_results": {"notes": ["With the Mn on V, a check fails. It changes the moments of atoms over 5.2 Å away by up to 0.4 μB, so the supercell has left the crystal's magnetic state. So the numbers below are only as calculated, and none counts as a value.", "Its heat of solution on Ni is −0.38 eV, counted from antiferromagnetic δ-Mn (space group Im-3m, lower in r²SCAN than its usual form), so dissolving it gives off heat. That is for the growth of the host that favours the solute most, with a chemical potential, counted from the element at 0 K, of −0.68 eV for Ni, in equilibrium with elemental V. The heat would be −0.02 eV on V and 0.02 eV on V, in the growth that favours each. So those differences needn't be site preferences. The Mn prefers the site of Ni to that of V by 0.50 eV where the host is grown poorest in Ni, and the site of V to that of Ni by 0.03 eV where it is poorest in V. At saturation the heat on Ni is 0.07 eV, with chemical potentials, counted from the elements at 0 K, of −0.45 eV for Mn and −0.68 eV for Ni, in equilibrium with elemental V and solid VMn from the Materials Project. The higher the heat at saturation, the less dissolves.", "With the Mn on Ni, relaxing moves the nearest atoms: 12 V by 0.01 Å inwards. The Mn stays on the site, and as nearest neighbours has 12 V at 2.58 Å. By the cell's stress and the host's bulk modulus, each atom of Mn would hardly change the crystal's volume, by −0.1 Å³. The Mn has a moment of 1.42 μB. A real solute's may fluctuate or be screened, which this calculation can't show, and its size and heat depend on it. The cell has a net moment of 0.51 μB, against the solute's.", "On V the Mn would change the volume by −0.2 Å³, has a moment of 2.73 μB, and has 2 V at 2.33 Å and 4 Ni at 2.60 Å.", "No site between the atoms was calculated. Each cell was relaxed again after the Mn had been pushed 0.3 Å off its place, so that no symmetry could hold it. That gained no more than 0.02 eV. A lower form may still have been missed. Zero-point motion and the entropy of vibrations are left out.", "The remaining notes are on the crystal's structure and ground state.", "DFT often gives a metal weak moments that the real one lacks, so this one's may not be real."]}, "run_times": {"this_property": ["Choice of a supercell: 3 s on 16 vCPUs (AMD EPYC).", "r²SCAN single point, 12 runs (spin-polarised): from 28 s (8 atoms, 2,048 k-points) to 19 min (64 atoms, 256 k-points) on 16 vCPUs (AMD EPYC), summing to 73 min.", "r²SCAN relaxation in a fixed cell, 9 runs (64 atoms, 3×3×3 k-mesh, spin-polarised): from 3.1 min (4 steps) to 10 min (7 steps) on 16 vCPUs (AMD EPYC), summing to 59 min.", "Together these used 35 vCPU-hours.", "Its runs, timed or not, include those on the perfect crystal, but not any shared ones behind its elements' energies and its competing phases."]}}